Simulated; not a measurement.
{"step": "SiH3CH2CHCH2* → CH2CHCH2* + SiH3*", "face": "CoSi₂(111)", "about": "Part of a network of reactions for the thermal atomic layer deposition of CoSi2 on itself. The slab was cut from the crystal at rev-vdW-DF2's lattice (a = 5.349 Å), and is 10.7 Å thick, with its lowest 50% of atoms held and Si outermost. In rev-vdW-DF2 it had the lowest surface energy of 18 endings of 9 low-index faces that aren't polar, each in its smallest cell, at chemical potentials midway between those of the film's equilibria with its two neighbouring solids. In rev-vdW-DF2's tests of this slab with Cl, CO and an adatom, a finer k-mesh than the energies' moved an energy of adsorption by up to 0.02 eV (1.6%), a wider cell (where the site was the same) by 0.01 eV (1.2%), and more held layers by 0.09 eV (7.5%), where the percentages are of those energies' mean size.", "method": "Plane-wave PAW DFT in our DFT code. rev-vdW-DF2 made the structures and vibrations, from starts that learned potentials proposed, and r²SCAN+rVV10, optB88-vdW and RPBE are single points on those structures. optB88-vdW is close kin to rev-vdW-DF2, so their agreement shows little, and RPBE has no dispersion, so it binds large fragments too weakly. A star marks what is adsorbed. Each fragment is alone in its cell on a clean face, where a film that grows is crowded and rough. Energies are electronic, with no zero-point energy unless they say so. The slab is Co36Si72, with its lowest 54 atoms held, in a cell of 1.12 nm² by 30 Å, with a dipole correction. Its k-mesh is 2×2 shifted for structures and 3×3 shifted for energies, which are extrapolated from a Gaussian smearing of 0.2 eV. Each energy had a search for lower electronic states. rev-vdW-DF2's also tested for a magnet, and the other methods have spin only where it found one. Wavenumbers are with the slab held still, so by the reduced mass the stretch of a bond to one of its atoms is too low, by up to about half where that atom is much the lighter. Reactants and products are each at their lowest found, and apart, from runs that aren't among those timed here. For a metal complex that any cycle doses, a whole silane, H2, O2, O3 and N2O, that is only among the forms in which it lands from the gas. Free molecules and solids were relaxed in rev-vdW-DF2 too, in cells and meshes of their own, and each method has one cutoff for them and the slab. Atoms count as bonded within 1.22 times the sum of their covalent radii plus 0.1 Å, and hollows of different stacking aren't told apart.", "search": "The learned potential PET-MAD began 18 scans and 40 guesses with the bonds half made, and refined the lowest, which it also tried at 24 other places. Another learned potential climbed from 32 copies of the lowest tops. DFT tried 3 of the lowest paths, and a lower one may exist. Moves between sites and conformers are taken to be faster than the step. One calculator jumped between all these structures, which is the likely cause of any warning on its trajectory's energy.", "known_errors": ["Against 15 barriers of small molecules on Ru, Rh, Ir and NiAl, derived from measurements (three are those of functionals that match molecular beams, one of them RPBE), the mean absolute error was 0.41 eV (46% of the mean size) in rev-vdW-DF2, 0.50 (55%) in r²SCAN+rVV10, 0.35 (39%) in optB88-vdW and 0.16 (18%) in RPBE. On average rev-vdW-DF2 put the 7 from the gas 0.56 eV (77%) too low, the 5 splittings on the surface 0.29 eV (31%) too low and the 3 recombinations 0.28 eV (22%) too high. In rev-vdW-DF2, 29 differences between them of over 0.2 eV (0.87 on average) were 58% off, and 86% had the right sign. So rev-vdW-DF2 missed our pass mark (0.2 eV and 25%, with differences under 50% off and 85% right in sign). RPBE met it. Trends between faces are barely tested. No measured case had a halogen, a precursor or a large ligand, or was on Mo or a silicide.", "A random 162 steps were searched again on PET-MAD alone, about three times as hard and from another seed. In rev-vdW-DF2 its top was over 0.1 eV lower (about 14% of a typical barrier) in 24, and that much higher in 11. Only 10 of the lower ones were converged saddles that lead to the products, and those were at most 0.5 eV lower.", "As a test of the program alone, VASP made r²SCAN+rVV10 single points on the same structures for 1099 steps of smaller fragments without spin. Its barriers differed from our DFT code's by a mean 0.004 eV (0.6% of their mean size), and by at most 0.03."], "outcome": "The top is a saddle that was converged on DFT's forces, with a negative curvature along its mode. DFT relaxations from its two sides gave the structures before and after it. Those could stop at 0.05 eV/Å, so either may be a shelf and no true minimum.", "top_above_the_reactants_eV": {"rev-vdW-DF2": 1.18, "r²SCAN+rVV10": 1.29, "optB88-vdW": 1.19, "RPBE": 1.42, "range": "0.24 eV, 19% of their mean size (0.11 eV without RPBE)"}, "top_above_the_free_molecule_eV": {"rev-vdW-DF2": 0.48, "r²SCAN+rVV10": 0.3, "optB88-vdW": 0.59, "RPBE": 1.66, "range": "1.36 eV, 180% of their mean size (0.29 eV without RPBE)", "signs": "agree"}, "reaction_energy_eV": {"rev-vdW-DF2": -0.78, "r²SCAN+rVV10": -0.94, "optB88-vdW": -0.68, "RPBE": -0.57, "range": "0.37 eV, 50% of their mean size (0.26 eV without RPBE)", "signs": "agree"}, "rates": {"about": "By transition-state theory, at kT/h over the highest in free energy of the top and the two sides, with no tunnelling, diffusion or count of equivalent paths. Where two fragments meet, a constant is per site, and is to be multiplied by both coverages. The adsorbate's atoms vibrate harmonically on a rigid slab, with imaginary modes and those under 50 cm⁻¹ raised to that, which understates the entropy of what is loosely bound.", "°C": [200, 300, 400], "forward": {"rev-vdW-DF2_zero_point_change_to_the_top_eV": -0.06, "rev-vdW-DF2_prefactor_over_the_top_at_300_°C_per_s": "1.2e+12", "log10_rate_constant_per_s": {"rev-vdW-DF2": [0.1, 2.2, 3.7], "r²SCAN+rVV10": [-1.1, 1.3, 2.9], "optB88-vdW": [0.0, 2.2, 3.7], "RPBE": [-2.5, 0.1, 1.9], "range": [2.6, 2.1, 1.8], "range_without_RPBE": [1.2, 0.9, 0.8]}}, "backward": {"rev-vdW-DF2_zero_point_change_to_the_top_eV": -0.03, "rev-vdW-DF2_prefactor_over_the_top_at_300_°C_per_s": "4.1e+12", "log10_rate_constant_per_s": {"rev-vdW-DF2": [-7.9, -4.3, -1.8], "r²SCAN+rVV10": [-10.9, -6.7, -3.9], "optB88-vdW": [-7.0, -3.6, -1.2], "RPBE": [-8.3, -4.7, -2.1], "range": [3.9, 3.1, 2.7], "range_without_RPBE": [3.9, 3.1, 2.7]}}, "from_the_gas": {"about": "Of an ideal gas that is trapped at every collision, and then either leaves or takes this step, on 15 sites a nm².", "collisions_per_site_and_s_at_10_Pa": [9500.0, 8600.0, 8000.0], "log10_chance_per_collision": {"rev-vdW-DF2": [-10.9, -10.0, -9.3], "r²SCAN+rVV10": [-9.0, -8.4, -7.9], "optB88-vdW": [-12.1, -11.0, -10.1], "RPBE": [-23.6, -20.4, -18.2], "range": [14.6, 12.0, 10.3], "range_without_RPBE": [3.1, 2.6, 2.2]}}}, "in_rev-vdW-DF2": {"apart": {"SiH3CH2CHCH2*": "C to 1 Co and 1 Si (×2)", "CH2CHCH2*": "C to 1 Co and 1 Si; C to 1 Co; C to 1 Si", "SiH3*": "Si to 1 Co and 3 Si"}, "along_the_path": {"before": {"eV_against_the_top_on_the_structures_mesh": -0.96, "parting_C6–Si9_Å": 1.89, "bonded": "C to 1 Si; C to 1 Co"}, "top": {"eV_against_the_top_on_the_structures_mesh": 0.0, "parting_C6–Si9_Å": 2.38, "bonded": "C to 1 Si; C to 1 Co; Si to 1 Si"}, "after": {"eV_against_the_top_on_the_structures_mesh": -1.08, "parting_C6–Si9_Å": 3.11, "bonded": "C to 1 Si; C to 1 Co and 1 Si; C to 1 Co; Si to 1 Si"}}, "at_the_top": {"bonds_to_the_slab_Å": {"C1–Si(s)": [1.91], "C4–Co(s)": [2.14], "Si9–Si(s)": [2.44]}, "own_bonds_Å": {"C1–C4": 1.52, "C4–C6": 1.46, "C6–Si9": 2.38, "Si9–H10": 1.5, "Si9–H11": 1.51, "Si9–H12": 1.5}, "bader_charge_e": -0.74, "bader_charges_e": {"C1": -0.61, "C4": -0.15, "C6": -0.25, "Si9": 2.08}, "work_function_eV": {"clean": 5.15, "with_it": 4.65}, "d_band_centre_of_the_bonded_atoms_when_clean_eV": -1.26, "largest_move_of_a_slab_atom_Å": 0.15, "wavenumbers_cm-1": "219i 75 95 114 147 215 252 334 381 399 525 574 606 662 698 792 853 894 925 947 982 1032 1058 1100 1151 1266 1376 1377 1971 2109 2132 2819 2925 2945 3006 3036", "structure_Å": "C1 0.00 0.00 1.84; H2 -0.62 0.86 2.13; H3 -0.13 -0.81 2.57; C4 1.45 0.39 1.58; H5 2.11 -0.48 1.79; C6 1.98 1.58 2.24; H7 3.07 1.69 2.20; H8 1.56 1.78 3.24; Si9 1.47 3.91 2.31; H10 0.19 3.66 3.05; H11 1.43 5.33 1.80; H12 2.63 3.87 3.25; Si(s) -0.41 -0.47 0.04; Co(s) 1.62 0.66 -0.54; Si(s) 1.59 2.87 0.10"}}, "notes": ["SiH3CH2CHCH2* is taken as it lands from the gas, with no full bond from its Si to the slab. A form with one may be much lower, and may be the one in which it lands on another face.", "In RPBE the reactant lies above the free molecule at this structure, so that method's rates here mean little."], "run_times": ["a search for a fragment's poses with the learned potential PET-MAD (120 atoms): 910 s on 16 vCPUs (AMD EPYC).", "a search for a step's saddles with the learned potential PET-MAD (120 atoms): 3,605 s on 16 vCPUs (AMD EPYC).", "rev-vdW-DF2 search for a saddle and its ends in our DFT code, with the learned potential PET-MAD choosing the steps, 2 runs (120 atoms): 635 to 1,668 s each on 16 vCPUs (AMD EPYC).", "rev-vdW-DF2 relaxation of a slab in our DFT code (108 atoms): 32 s on 16 vCPUs (AMD EPYC).", "rev-vdW-DF2 single point on a slab in our DFT code, with a search for lower electronic states, 3 runs (108 to 120 atoms): 27 to 495 s each on 16 vCPUs (AMD EPYC).", "r²SCAN+rVV10 single point on a slab in our DFT code, with a search for lower electronic states, 2 runs (108 to 120 atoms): 159 to 304 s each on 16 vCPUs (AMD EPYC).", "optB88-vdW single point on a slab in our DFT code, with a search for lower electronic states, 2 runs (108 to 120 atoms): 43 to 90 s each on 16 vCPUs (AMD EPYC).", "RPBE single point on a slab in our DFT code, with a search for lower electronic states, 2 runs (108 to 120 atoms): 38 to 66 s each on 16 vCPUs (AMD EPYC).", "searches for saddles and their ends with a learned potential, and not DFT (120 atoms): 42 s on one shared H100.", "rev-vdW-DF2 force constants of an adsorbate by finite differences in our DFT code, 2 runs (120 atoms): 763 to 940 s each on 16 vCPUs (AMD EPYC)."]}